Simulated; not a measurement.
{"title": "the first reaction of Cl₂ near the Si–Si back bond of (*Si)SiCl₃, on Si(100)-(2×1), with one Cl on each dimer atom (after 2 Cl₂)", "sort": "an etchant's first reaction at a bond", "process": "chemical etching, by neutral molecules or atoms in a vacuum, with no ions, light or solvent", "equation": "the surface + Cl₂(g) → Cl (held as an anion, with a Bader charge of -0.5, near the surface but with no covalent bond to it) + Cl (on a further Si43 and a further Si52), with the surface's Si43–Si52 parted", "notation": "A star marks an atom that is bound to the rest of the solid, a dot a dangling bond, and (g) one molecule or atom in the gas.", "surface": "Si(100)-(2×1), with one Cl on each dimer atom. Ge took the place of one of the Si atoms that bind the reacting atom to the solid. The surface had already been through (*Ge)(*Si)(*SiCl)SiCl + Cl₂(g) → (*Ge)(*Si)SiCl₂ + *SiCl₂. Then came (*Ge)(*Si)SiCl₂ + Cl₂(g) → (*Si)SiCl₃ + *GeCl. Each earlier step gave the lowest such product that a search found, whatever its barrier.", "molecules": ["Cl₂, chlorine"], "method": {"slab": "The slab was cut from the bulk crystal, with 7 atomic layers and an H-capped back. The lowest 2 layers and their H are held. For this record DFT relaxed all but the 32 held atoms of the slab's 84 (GeSi₅₅H₁₆Cl₁₂), in a periodic cell of 10.87 by 10.87 Å at 90° (1.18 nm²) that is 30 Å high.", "dft": "Plane-wave PAW DFT, with a cutoff of 510 eV (around which the plane waves fade out), a 2×2 mesh of k-points shifted from Γ by 0.5 and 0.5 of a step, Gaussian smearing of 0.01 eV and a dipole correction. Each gas is one molecule in a box, at the same cutoff. Structures were converged on r²SCAN+rVV10's own forces, to 0.03 eV/Å unless a doubt says otherwise, by our optimiser, in which a learned potential only chooses the next point. Each energy is then a single point with a search for lower electronic states, magnetic ones included. The values in HSE06-D3(BJ), rev-vdW-DF2 and RPBE are such single points on r²SCAN+rVV10's structures, and not those methods' own minima or saddles. RPBE has no dispersion term, so can put a state that dispersion binds, as it does a large adsorbed molecule, far too high.", "search": "Paths were searched with the potential PET-MAD (PET-MAD-S 1.6, learned from r²SCAN without spin), with D3(BJ) added. From 3 choices of reacting atoms it relaxed 104 poses with the bonds half made, tried to climb from 21 of them to saddles, and drove the bonds from 26 other starts, and found 5 paths, repeats included. The choices were of these sorts: end on; side on. 2 of the lowest paths were then tried in DFT. The record gives one that runs downhill from the gas if there is one, and otherwise the lowest, preferring those without side reactions. Each saddle has a negative curvature in DFT, and was followed down on both sides. A lower path, or another reaction altogether, may exist. Any barrier between the gas and the path's start wasn't searched for in DFT. Beside those counts, a second search from 31 new starts, with another learned potential, offered DFT no further path. Paths that begin after some other reaction were refused. That was so for 20 of the first search's tries, so another reaction may come first.", "zero_point_terms": "They are harmonic, from the vibrations of 10 atoms at and around the reacting bonds, with all the others held.", "warnings": "The optimiser's points go through the program's interface for dynamics, which can warn of a trajectory's energy whenever the search jumps to an unrelated structure. A real change of electronic state at a given structure shows against its single point, and is then listed as a doubt."}, "known_errors": ["Where 17 saddles from the same search were set against experiments, mostly for small molecules on silicon and metals, r²SCAN+rVV10's energy from the gas was off by 0.38 eV on average (70% of their mean size), and too low in 16. Against seven measured activation energies of eliminations from silanes, halodisilanes and germanes in the gas, r²SCAN+rVV10 with zero-point terms was off by 0.18 eV on average (8%), and missed our mark on the changes between like reactions (0.28 eV off, or about 100% of their mean size). On those molecules ωB97M-V (7%) and CCSD(T) (5%) met our marks. The highest step of one atom's removal didn't predict the measured activation energies of eight whole etches of Si and SiO₂, and missed our mark. Three of those, all by halogens or their atoms, had a stage for which no path to a stable product was found, and the other five were off by 0.8 eV on average (about 80%).", "In a random 44 steps with a whole barrier, a harder search from another seed moved that by a mean 0.04 eV (3%), and lowered no highest saddle by over 0.05 eV, but in two it found only a barrier 0.3 or 0.5 eV (5 or 48%) higher. Of eight with a partial or stray path, it lowered one by 1.05 eV (75% of those barriers' mean). Of 11 with no barrier, it gave a saddle in one. ", "Energies are electronic ones, extrapolated to no smearing, with no zero-point, thermal or entropy terms and no spin–orbit coupling. They hold for this slab and coverage, and the slab's size wasn't varied for this case.", "A surface that earlier steps prepared may not be in its lowest form. ", "Only this bond was searched, so the etchant may react more easily at another. "], "doubts": ["Some of these results are doubtful; see the notes after them."], "reacting_bonds": {"mechanism_searched": "A search for the cleavage of just this bond found no path from the whole etchant and surface. So this one asked only for one Cl–Cl bond's parting beside it, and the equation tells what followed.", "how_the_search_began": "end on", "bonds_to_break": ["Cl85–Cl86"], "pairs_that_the_search_drew_together": ["Si41–Cl85"]}, "outcome": "One saddle was found on the path.", "values": [{"quantity": "barrier", "definition": "The energy of the saddle less that of the adsorbed complex. The path itself starts 0.74 eV above the latter, and no barrier between those two was calculated.", "eV": {"r²SCAN+rVV10": 0.92, "HSE06-D3(BJ)": 1.17, "rev-vdW-DF2": 0.85, "RPBE": 1.56}, "agreement": "The slab's 3 methods with dispersion span 0.32 eV, or 35% of r²SCAN+rVV10's value.", "zero_point_term_to_add_eV": {"r²SCAN+rVV10": -0.01}}, {"quantity": "saddle's energy from the gas", "definition": "The energy of the saddle less that of the reactants apart. It's negative where the saddle lies below the gas's level.", "eV": {"r²SCAN+rVV10": 0.73, "HSE06-D3(BJ)": 0.95, "rev-vdW-DF2": 0.67, "RPBE": 1.7}, "agreement": "The slab's 3 methods with dispersion agree on the sign, and span 0.28 eV, or 38% of r²SCAN+rVV10's value. RPBE, without dispersion, has the same sign as r²SCAN+rVV10.", "zero_point_term_to_add_eV": {"r²SCAN+rVV10": 0.01}}, {"quantity": "reverse barrier", "definition": "The energy of the saddle less that of the path's end.", "eV": {"r²SCAN+rVV10": 0.31, "HSE06-D3(BJ)": 0.21, "rev-vdW-DF2": 0.22, "RPBE": 0.25}, "agreement": "The slab's 3 methods with dispersion span 0.10 eV, or 32% of r²SCAN+rVV10's value.", "zero_point_term_to_add_eV": {"r²SCAN+rVV10": -0.02}}, {"quantity": "largest rise", "definition": "Each method's own largest rise from one state to a later one, between the reactants and the products, among the states that it calculated. In r²SCAN+rVV10 it's from the adsorbed complex to the saddle.", "eV": {"r²SCAN+rVV10": 0.92, "HSE06-D3(BJ)": 1.17, "rev-vdW-DF2": 0.85, "RPBE": 1.7}, "agreement": "The slab's 3 methods with dispersion span 0.32 eV, or 35% of r²SCAN+rVV10's value.", "zero_point_term_to_add_eV": {"r²SCAN+rVV10": -0.01}}, {"quantity": "adsorption energy", "definition": "The energy of the adsorbed complex less that of the reactants apart. It's negative where the gas binds, before it reacts. Only places near the reacting sites were searched.", "eV": {"r²SCAN+rVV10": -0.19, "HSE06-D3(BJ)": -0.22, "rev-vdW-DF2": -0.18, "RPBE": 0.14}, "agreement": "The slab's 3 methods with dispersion agree on the sign, and span 0.04 eV, or 21% of r²SCAN+rVV10's value. RPBE, without dispersion, has the opposite sign to r²SCAN+rVV10.", "zero_point_term_to_add_eV": {"r²SCAN+rVV10": 0.01}}, {"quantity": "reaction energy", "definition": "The energy of the path's end less that of the reactants apart. It's negative where the step releases energy. The product is the minimum in which this path ends, and may not be the lowest.", "eV": {"r²SCAN+rVV10": 0.42, "HSE06-D3(BJ)": 0.74, "rev-vdW-DF2": 0.45, "RPBE": 1.45}, "agreement": "The slab's 3 methods with dispersion agree on the sign, and span 0.32 eV, or 76% of r²SCAN+rVV10's value. RPBE, without dispersion, has the same sign as r²SCAN+rVV10.", "zero_point_term_to_add_eV": {"r²SCAN+rVV10": 0.02}}], "rate_constants": {"about": "log₁₀ of rates in s⁻¹ over one saddle at one site, by harmonic transition-state theory. Each takes its method's energies, and r²SCAN+rVV10's quantum vibrations of the atoms that the zero-point terms cover, with those under 50 cm⁻¹ raised to that. The spread is that of the methods with dispersion. It isn't the whole error, since tunnelling, other paths, anharmonic motion and the other atoms' entropy are left out. None is given where a barrier is too low for the theory, or from a molecule that the method binds by under 3kT. They haven't been checked against measurements, and aren't rates of growth or etching.", "tables": [{"of": "From the gas over the saddle. It's for a free site and an ideal gas at 1 Torr, and holds while adsorbed molecules mostly desorb again. None is given where they would mostly fill the site.", "rates": [{"celsius": 25, "log10_per_second": {"r²SCAN+rVV10": -11.1, "HSE06-D3(BJ)": -14.9, "rev-vdW-DF2": -10.1, "RPBE": -27.4}, "spread_in_decades": 4.8}, {"celsius": 250, "log10_per_second": {"r²SCAN+rVV10": -5.5, "HSE06-D3(BJ)": -7.7, "rev-vdW-DF2": -4.9, "RPBE": -14.8}, "spread_in_decades": 2.8}, {"celsius": 600, "log10_per_second": {"r²SCAN+rVV10": -2.4, "HSE06-D3(BJ)": -3.7, "rev-vdW-DF2": -2.0, "RPBE": -7.9}, "spread_in_decades": 1.7}]}, {"of": "From the adsorbed complex over the saddle. The molecule can desorb instead, so this doesn't rank gases by how readily they react.", "rates": [{"celsius": 25, "log10_per_second": {"r²SCAN+rVV10": -4.5, "HSE06-D3(BJ)": -8.7, "rev-vdW-DF2": -3.2, "RPBE": null}, "spread_in_decades": 5.5}, {"celsius": 250, "log10_per_second": {"r²SCAN+rVV10": 2.2, "HSE06-D3(BJ)": -0.2, "rev-vdW-DF2": 2.9, "RPBE": null}, "spread_in_decades": 3.1}]}, {"of": "Backwards from the path's end over the saddle.", "rates": [{"celsius": 25, "log10_per_second": {"r²SCAN+rVV10": 7.5, "HSE06-D3(BJ)": 9.2, "rev-vdW-DF2": 9.1, "RPBE": 8.6}, "spread_in_decades": 1.7}, {"celsius": 250, "log10_per_second": {"r²SCAN+rVV10": 9.7, "HSE06-D3(BJ)": 10.7, "rev-vdW-DF2": 10.6, "RPBE": 10.4}, "spread_in_decades": 1.0}, {"celsius": 600, "log10_per_second": {"r²SCAN+rVV10": 10.9, "HSE06-D3(BJ)": 11.5, "rev-vdW-DF2": 11.4, "RPBE": 11.3}, "spread_in_decades": 0.6}]}]}, "states": {"about": "All of these are r²SCAN+rVV10's, unless a key names another method. An atom's number is its place in the cell, and a bonded neighbour is any atom within about 1.3 times the sum of the covalent radii, which at a saddle can be a mere contact. Energies count from the surface before the step, with any arriving gas far away. An imaginary wavenumber is from DFT's curvature along a direction that the optimiser's model gave, so its size is a lower limit. Bader's charges are left out where their basins were doubtful, and on a slab with covalent bonds between like atoms, where their signs can mislead. Löwdin's are on another scale, and are too positive by the electrons that their orbitals miss, as their mean shows. A slab's gap and edges are those of the whole thin slab at its k-points, surface states and underside included, so they aren't the material's own. Those points omit Γ, so they can overstate even the slab's gap, and serve only to compare states. Where a molecule has no bound empty level, its LUMO is a state of its box. The dipole is the whole cell's, and is positive where its positive end is on top.", "in_order": [{"state": "the surface before the step", "is": "a minimum", "bonded_neighbours_Å": {"Si41": "Si50 2.38, Si37 2.42, Si34 2.45, Si49 2.48"}, "loewdin_charges_e": {"Si41": 0.02, "mean of all atoms": 0.04}, "gap_eV": {"r²SCAN+rVV10": 1.64, "HSE06-D3(BJ)": 2.09}, "band_edges_from_the_vacuum_eV": {"r²SCAN+rVV10": {"highest_filled": -6.39, "lowest_empty": -4.75}, "HSE06-D3(BJ)": {"highest_filled": -6.71, "lowest_empty": -4.62}}, "dipole_e_Å": -0.76}, {"state": "the arriving gas", "is": "a molecule of Cl₂", "lengths_Å": {"Cl85–Cl86": 1.99}, "bonded_neighbours_Å": {"Cl85": "Cl86 1.99", "Cl86": "Cl85 1.99"}, "loewdin_charges_e": {"Cl85": 0.05, "Cl86": 0.05, "mean of all atoms": 0.05}, "homo_lumo_gap_eV": {"r²SCAN+rVV10": 3.47, "HSE06-D3(BJ)": 4.75}}, {"state": "the adsorbed complex", "is": "a minimum off the path, the lowest that was found with the gas whole, which may lie at another site", "energy_eV": -0.19, "lengths_Å": {"Cl85–Cl86": 1.99, "Cl85–Cl73": 3.54, "Cl86–Cl73": 3.6}, "bonded_neighbours_Å": {"Cl73": "Si49 2.07", "Cl85": "Cl86 1.99", "Cl86": "Cl85 1.99"}, "loewdin_charges_e": {"Cl73": -0.2, "Cl85": 0.05, "Cl86": 0.05, "mean of all atoms": 0.04}, "gap_eV": {"r²SCAN+rVV10": 1.64, "HSE06-D3(BJ)": 2.09}, "dipole_e_Å": -0.76}, {"state": "the path's start", "is": "a minimum", "energy_eV": 0.55, "lengths_Å": {"Cl85–Cl86": 2.0, "Si41–Cl85": 4.75}}, {"state": "the saddle", "is": "a saddle", "energy_eV": 0.73, "lengths_Å": {"Cl85–Cl86": 2.16, "Si41–Cl85": 5.15}, "imaginary_wavenumber_per_cm": 126, "bonded_neighbours_Å": {"Si41": "Si50 2.37, Si37 2.43, Si34 2.47, Si49 2.48", "Cl85": "Cl86 2.16, Si52 2.44", "Cl86": "Cl85 2.16"}, "loewdin_charges_e": {"Si41": 0.03, "Cl85": 0.09, "Cl86": -0.1, "mean of all atoms": 0.05}, "gap_eV": {"r²SCAN+rVV10": 0.9, "HSE06-D3(BJ)": 1.38}, "dipole_e_Å": -0.8, "other_bonds_since_the_reactants": "Si52–Cl85 formed"}, {"state": "the path's end", "is": "a minimum", "energy_eV": 0.42, "lengths_Å": {"Cl85–Cl86": 2.81, "Si41–Cl85": 5.3}, "bonded_neighbours_Å": {"Si41": "Si50 2.37, Si37 2.43, Si34 2.46, Si49 2.47", "Cl85": "Si52 2.12, Si43 2.43", "Cl86": "none"}, "loewdin_charges_e": {"Si41": 0.02, "Cl85": 0.06, "Cl86": -0.56, "mean of all atoms": 0.05}, "gap_eV": {"r²SCAN+rVV10": 0.73, "HSE06-D3(BJ)": 0.98}, "dipole_e_Å": -1.31, "other_bonds_since_the_reactants": "Si43–Cl85 and Si52–Cl85 formed, and Si43–Si52 parted"}]}, "structures": {"about": "Positions in Å of the reacting groups and the atoms that hold them, with the vacuum along +z. The minima and saddles are r²SCAN+rVV10's. The slab is periodic in its plane, so two bonded atoms may be printed a cell apart.", "the path's start": "Si34 2.79 8.08 12.66; Si37 5.36 5.51 12.42; Si41 4.24 6.77 14.19; Si43 4.08 12.14 13.80; Si49 3.60 6.24 16.55; Si50 6.30 7.67 15.00; Si52 5.40 2.81 15.01; Cl85 5.09 10.87 16.45; Cl86 5.29 10.83 18.44", "the saddle": "Si34 2.78 8.09 12.64; Si37 5.37 5.47 12.48; Si41 4.23 6.80 14.16; Si43 4.05 12.11 13.84; Si49 3.61 6.40 16.53; Si50 6.27 7.71 14.94; Si52 5.48 2.71 15.26; Cl85 5.09 11.41 16.30; Cl86 5.31 10.99 18.41", "the path's end": "Si34 2.78 8.10 12.65; Si37 5.37 5.44 12.57; Si41 4.22 6.83 14.19; Si43 3.93 12.04 13.70; Si49 3.59 6.53 16.56; Si50 6.25 7.77 14.94; Si52 5.77 3.01 15.73; Cl85 5.37 11.80 15.64; Cl86 5.48 11.24 18.40"}, "notes_on_the_results": {"doubts": ["The layer is crowded, with a Cl of the reacting atom 3.07 Å from another atom's, and the energies include that strain or its relief.", "The path's start lies 0.74 eV above the adsorbed complex. No path up to it was converged, so a higher saddle may lie there.", "By the path's end, Si43–Si52 parted too. The search didn't ask for that, and the energies include it."]}, "run_times": ["r²SCAN+rVV10 relaxation, with the learned potential PET-MAD choosing the steps, 17 runs (80 to 86 atoms): 34 to 103 s each on 16 vCPUs (AMD EPYC, Intel Xeon).", "r²SCAN+rVV10 single point, with a search for lower electronic states, 20 runs (80 to 86 atoms): 48 to 781 s each on 16 vCPUs (AMD EPYC, Intel Xeon, Intel Xeon 6975P-C).", "search for the lowest product with the learned potential PET-MAD and D3(BJ), 3 runs (82 to 86 atoms): 150 to 434 s each on 16 vCPUs (AMD EPYC, Intel Xeon).", "r²SCAN+rVV10 relaxation of a molecule in the DFT code, with the learned potential PET-MAD choosing the steps, 3 runs (2 to 5 atoms): 10 to 37 s each on 8 vCPUs (AMD EPYC).", "r²SCAN+rVV10 single point of a molecule in the DFT code, with a search for lower electronic states, 3 runs (2 to 5 atoms): 13 to 26 s each on 8 vCPUs (AMD EPYC).", "relaxations with the learned potential PET-MAD and D3(BJ) (84 atoms): 232 s on 8 vCPUs (AMD EPYC).", "search for the step's paths with the learned potential PET-MAD and D3(BJ), 2 runs (86 atoms): 2,634 to 3,963 s each on 16 vCPUs (AMD EPYC, Intel Xeon).", "starts for a second search with the learned potential PET-MAD and D3(BJ), 2 runs (86 atoms): 189 to 335 s each on 8 vCPUs (AMD EPYC, Intel Xeon).", "searches for saddles and their ends with a learned potential, and not DFT, 2 runs (86 atoms): 221 to 252 s each on one shared H100.", "first guesses at the step's saddles with the learned potential PET-MAD and D3(BJ) (86 atoms): 306 s on 16 vCPUs (AMD EPYC).", "relaxations with a learned potential, and not DFT (81 atoms): 18 s on one shared H100.", "checks of the proposed structures with the learned potential PET-MAD and D3(BJ) (86 atoms): 36 s on 8 vCPUs (AMD EPYC).", "rev-vdW-DF2 single point of a molecule in the DFT code, with a search for lower electronic states, 2 runs (2 to 5 atoms): 9 to 12 s each on 8 vCPUs (AMD EPYC).", "RPBE single point of a molecule in the DFT code, with a search for lower electronic states, 2 runs (2 to 5 atoms): 5 to 7 s each on 8 vCPUs (AMD EPYC).", "HSE06-D3(BJ) single point of a molecule in the DFT code, with a search for lower electronic states, 2 runs (2 to 5 atoms): 9 to 13 s each on 8 vCPUs (AMD EPYC).", "ωB97M-V single point of a molecule in the DFT code, with a search for lower electronic states, 2 runs (2 to 5 atoms): 19 to 57 s each on 8 vCPUs (AMD EPYC).", "rev-vdW-DF2 single point, with a search for lower electronic states, 3 runs (81 to 84 atoms): 49 to 59 s each on 16 vCPUs (AMD EPYC).", "RPBE single point, with a search for lower electronic states, 3 runs (81 to 84 atoms): 31 to 49 s each on 16 vCPUs (AMD EPYC, Intel Xeon).", "HSE06-D3(BJ) single point, with a search for lower electronic states, 3 runs (81 to 84 atoms): 13 to 16 s each on one H200.", "ωB97M-V single point, with a search for lower electronic states, 2 runs (81 to 84 atoms): 30 to 38 s each on one H200.", "r²SCAN+rVV10 force constants by finite differences in the DFT code, 6 runs (81 to 86 atoms): 548 to 1,001 s each on 16 vCPUs (AMD EPYC 9755, Intel Xeon 6975P-C).", "r²SCAN+rVV10 force constants by finite differences in the DFT code, 2 runs (2 to 5 atoms): 23 to 55 s each on 8 vCPUs (AMD EPYC).", "r²SCAN+rVV10 search for saddles and their ends in the DFT code, with the learned potential PET-MAD choosing the steps (86 atoms): 734 s on 16 vCPUs (AMD EPYC).", "rev-vdW-DF2 single points on 3 structures in the DFT code, with a search for lower electronic states (86 atoms): 197 s on 16 vCPUs (AMD EPYC).", "RPBE single points on 3 structures in the DFT code, with a search for lower electronic states (86 atoms): 242 s on 16 vCPUs (Intel Xeon).", "HSE06-D3(BJ) single points on 3 structures in the DFT code, with a search for lower electronic states (86 atoms): 55 s on one H200.", "search for open lines to the bond with the learned potential PET-MAD and D3(BJ) (86 atoms): 539 s on 16 vCPUs (AMD EPYC)."]}